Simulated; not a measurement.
{"formula": "UIr2Si2", "space_group": "P4/nmm", "property": "relaxed structure and formation energy", "method": {"name": "r²SCAN", "program": "dft", "known_error": "On compounds of Pa to Cm in our tests, with or without rVV10, it missed over 50 measured formation enthalpies by 0.07 to 0.08 eV per atom and 147 volumes by 2.2% on average."}, "notes": ["A learned potential took the relaxation's first steps, and DFT finished it. No distortion of lower symmetry was looked for, except any that an order of spins or orbitals brings, so the crystal may be unstable against one.", "The values with spin–orbit coupling rest on a further run, with no atom moved and the spins started along c. All the others leave it out. With Pa to Cm we haven't tested the coupling's effect on the formation energy, which can differ much between functionals.", "The hull is built from a list of measured and predicted phases of these elements, in the same method. Most of those were relaxed by a learned potential and then loosely by DFT, which in a few left the potential's cell as it was.", "In our tests the cohesive energies of 22 transition metals missed by 0.4 eV per atom on average, and a compound carries its elements' errors in proportion.", "In our tests the cohesive energies of Th to Cm missed by up to 1 eV per atom.", "The states at the Fermi level are averaged over about 0.1 eV.", "A label such as Ir1 counts that element's sites, in the structure's order.", "The formation energy is relative to α-U, fcc Ir and diamond Si.", "A real form can lie above another if it is made at high pressure or temperature. DFT can also misrank two forms, as r²SCAN puts rutile above anatase, and hcp Co above bcc.", "A partly filled 5f shell has several states in r²SCAN, and a calculation can end in one that is up to 0.1 eV per atom above the lowest, with another gap and another ranking of the magnetic orders. In our tests, r²SCAN's volumes for metals with moments on uranium ran from 4% too small to 7% too large.", "The moments on uranium are the spins alone, without the orbital moment, which opposes the spin and is usually as large or larger. The real moments on uranium, and their order, may be quite different, and in many such metals they vanish.", "Uranium has no stable isotope, so this crystal is radioactive.", "DFT can miss strong correlation in the 5f bands of uranium, so the real states at the Fermi level may be quite different.", "r²SCAN can give a metal moments that are too large, or that the real one lacks, and can choose the wrong order."], "caution": "Some of these results are doubtful; see the notes after them.", "structure": {"origin_choice": 2, "cell": {"a": 4.138, "c": 9.788}, "sites": [["U", "2c", 0.25, 0.25, 0.2563], ["Ir", "2a", 0.75, 0.25, 0], ["Ir", "2c", 0.25, 0.25, 0.6275], ["Si", "2b", 0.75, 0.25, 0.5], ["Si", "2c", 0.25, 0.25, 0.8687]], "relaxed_in": "r²SCAN", "before_relaxation": {"source": "a measured one from the Crystallography Open Database", "space_group": "P4/nmm", "origin_choice": 2, "cell": {"a": 4.076, "c": 9.783}, "sites": [["U", "2c", 0.25, 0.25, 0.2526], ["Ir", "2a", 0.75, 0.25, 0], ["Ir", "2c", 0.25, 0.25, 0.6276], ["Si", "2b", 0.75, 0.25, 0.5], ["Si", "2c", 0.25, 0.25, 0.8672]]}}, "values": {"formation_energy_eV_per_atom": -0.96, "energy_above_hull_meV_per_atom": 16, "cohesive_energy_eV_per_atom": 6.77, "band_gap_eV": 0.0, "states_at_fermi_level_per_eV_per_atom": 0.64, "unenhanced_sommerfeld_coefficient_mJ_per_K2_per_mol_of_atoms": 1.5, "density_g_per_cm3": 13.45, "volume_Å3_per_atom": 16.76, "magnetic_order": "antiferromagnetic", "kind_of_order_is_decided_in_this_method": true, "net_moment_μB_per_formula_unit": 0.0, "formation_energy_with_spin_orbit_eV_per_atom": -0.963, "band_gap_with_spin_orbit_eV": 0.0, "states_at_fermi_level_with_spin_orbit_per_eV_per_atom": 0.73, "dimensions_of_bonding": 3, "is_polar": false, "nearest_neighbours_Å": {"Ir–Si": 2.36, "U–Ir": 3.14}, "neighbours": {"U": "8 Ir (4 at 3.14 and 4 at 3.25 Å) and 8 Si (4 at 3.16 and 4 at 3.17 Å) [1 more Si at 3.79 Å]", "Ir1": "4 Si at 2.44 Å, 4 Ir at 2.93 Å and 4 U at 3.25 Å", "Ir2": "5 Si (1 at 2.36 and 4 at 2.42 Å) and 4 U at 3.14 Å", "Si1": "4 Ir at 2.42 Å, 4 Si at 2.93 Å and 4 U at 3.16 Å", "Si2": "5 Ir (1 at 2.36 and 4 at 2.44 Å) and 4 U at 3.17 Å [1 more U at 3.79 Å]"}, "lowest_mixture_of_other_formulas": [{"formula": "UIr3Si2", "space_group": "C2/m", "share_of_atoms": 0.436, "formation_energy_eV_per_atom": -0.88, "structure_is_from": "Alexandria"}, {"formula": "U2Ir3Si5", "space_group": "Ibam", "share_of_atoms": 0.364, "formation_energy_eV_per_atom": -0.859, "structure_is_by_analogy": true}, {"formula": "U3Ir4Si4", "space_group": "Immm", "share_of_atoms": 0.2, "formation_energy_eV_per_atom": -0.911, "structure_is_from": "Alexandria"}], "energy_above_that_mixture_meV_per_atom": -81}, "measured": ["Measured at an unlisted temperature: a = 4.076 Å and c = 9.783 Å (Physik (Berlin) 267, 41, 1999; COD 1522122). The relaxed volume is 3.1% larger. In the measured cell, the relaxed fractional coordinates put every atom within 0.04 Å of its measured place.", "The measured magnetic order is antiferromagnetic, down to 1.8 K, from susceptibility and heat capacity, on a single crystal (Szlawska et al., Scientific Reports, 2023).", "The measured Néel temperature is 5.5 K, from the magnetic susceptibility, on a single crystal (Szlawska et al., Scientific Reports, 2023).", "The measured direction of the moments is along c, at 2 K, from the magnetisation, on a single crystal (Szlawska et al., Scientific Reports, 2023).", "A real order can be non-collinear, or repeat over a longer distance than any of the few arrangements that are calculated.", "Measured: Sommerfeld coefficient 21 mJ/(K²·mol of atoms) (CaBe2Ge2 type).", "Measured: band gap 0 eV (CaBe2Ge2 type, a metal, no gap).", "Measured: volume 16.25 Å³/atom (diffraction)."], "notes_on_the_results": {"notes": ["The crystal lies 16 meV per atom above another structure of this formula, one from the Materials Project in space group I4/mmm. That structure has a formation energy of −0.976 eV per atom and 16.5 Å³ per atom, and is listed with 5 atoms in its primitive cell. On its own mesh of k-points, that structure's gap is zero in r²SCAN. The Materials Project or the COD lists a sample in that space group.", "The relaxed crystal is itself among the listed phases, one from the Materials Project, and the Materials Project or the COD lists a sample in its space group.", "In its magnetic order, a distortion shifts atoms by up to 0.03 Å, which is averaged out in the structure that is given."]}, "run_times": {"relaxation_and_ground_state": ["r²SCAN single point, 4 runs (10 atoms): from 21 s (256 k-points, light settings) to 91 s (256 k-points, spin-polarised, light settings) on 4 vCPUs (AMD EPYC), summing to 3.3 min.", "r²SCAN single point, 9 runs (spin-polarised): from 34 s (20 atoms, 128 k-points, light settings) to 2.6 min (20 atoms, 288 k-points) on 16 vCPUs (AMD EPYC), summing to 9.4 min.", "r²SCAN relaxation, 3 runs (spin-polarised): from 72 s (10 atoms, 256 k-points, 7 steps) to 3.3 min (20 atoms, 126 k-points, 6 steps) on 16 vCPUs (AMD EPYC), summing to 5.7 min.", "r²SCAN single point with band energies (20 atoms, 288 k-points, bands at 205 k-points, spin-polarised): 3.2 min on 16 vCPUs (AMD EPYC).", "r²SCAN single point with density of states (20 atoms, 72 k-points, 576-point k-mesh for the density of states, spin-polarised): 60 s on 16 vCPUs (AMD EPYC).", "r²SCAN+SOC single point with density of states (20 atoms, 72 k-points, 576-point k-mesh for the density of states): 20 min on 16 vCPUs (AMD EPYC).", "Together these used 11 vCPU-hours."]}}